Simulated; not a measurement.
{"formula": "Na3Pu3VS8", "space_group": "R-3m", "property": "magnetic ground state among collinear orders", "method": {"name": "r²SCAN", "program": "dft", "known_error": "On compounds of Ce, Yb and the actinides in our tests, it told rightly whether a magnet has a net moment or is an antiferromagnet in 29 of 41, and gave moments to 30 of 43 that have no magnetic order."}, "notes": ["The moments are spins alone, and a site's is that within a sphere whose radius is about 0.4 of its atom's shortest bond.", "A label such as S1 counts that element's sites, in the structure's order.", "The values with spin–orbit coupling rest on a further run, with no atom moved and the spins started along c. All the others leave it out. A small change in an actinide's spin doesn't show that the coupling matters little.", "The polarisation is averaged over about 0.1 eV.", "A partly filled 5f shell has several states in r²SCAN, and a calculation can end in one that is up to 0.1 eV per atom above the lowest, with another gap and another ranking of the magnetic orders.", "The moments on plutonium are the spins alone, without the orbital moment, which opposes the spin and is usually as large or larger. The real moments on plutonium, and their order, may be quite different, or they may vanish. With five 5f electrons plutonium's real moment is about 1 μB at most, and with six it is zero, so a larger spin here doesn't mean a larger real moment.", "Without a U, r²SCAN can turn an insulating sulfide or selenide with moments into a metal, as r²SCAN did GaV₄S₈ in our tests, though most such metals had no gap in HSE06 either.", "r²SCAN can give a metal moments that are too large, or that the real one lacks, and can choose the wrong order."], "caution": "Some of these results are doubtful; see the notes after them.", "structure": {"cell": {"a": 7.9, "c": 19.854}, "sites": [["Na", "9d", 0.5, 0, 0.5], ["Pu", "9e", 0.5, 0, 0], ["V", "3a", 0, 0, 0], ["S", "6c", 0, 0, 0.255], ["S", "18h", 0.1532, 0.8468, 0.0698]], "relaxed_in": "r²SCAN", "starting_structure": "a calculated one from the Alexandria database"}, "values": {"magnetic_order": "ferromagnetic", "kind_of_order_is_decided_in_this_method": false, "net_moment_μB_per_formula_unit": 16.0, "magnetisation_T": 0.52, "site_moments_μB": {"Pu": 4.52, "V": 1.8, "S1": -0.08, "S2": -0.08}, "spin_polarisation_at_fermi_level_percent": 100, "whole_band_gap_of_the_insulating_spin_eV": 2.74, "with_spin_orbit": {"sizes_of_spin_moments_μB": {"Pu": 4.33, "V": 1.82}, "net_spin_moment_μB_per_formula_unit": 15.56}, "without_it_on_the_same_k_points": {"sizes_of_spin_moments_μB": {"Pu": 4.52, "V": 1.79}, "net_spin_moment_μB_per_formula_unit": 16.0}, "list_of_orders": [{"order": "parallel spins", "energy_meV_per_magnetic_atom": 0}, {"order": "spins opposed in none of the Pu–Pu pairs at 3.95 Å and all at 7.00 Å", "energy_meV_per_magnetic_atom": 0.5}, {"order": "spins opposed in 1/3 of the Pu–Pu pairs at 3.95 Å and 2/3 at 7.00 Å", "energy_meV_per_magnetic_atom": 28}, {"order": "spins opposed in 1/3 of the Pu–Pu pairs at 3.95 Å and 5/6 at 7.00 Å", "energy_meV_per_magnetic_atom": 28}]}, "ground_state": {"method": "r²SCAN", "program": "dft", "energy_above_hull_meV_per_atom": 21}, "notes_on_the_results": {"notes": ["By their coarse meshes of k-points, the list's energies can be several meV off.", "The magnetic order is undecided, since the lowest states are too close to rank with confidence. One of them has opposed spins and no net moment, and the values are for another.", "This is the lowest state found from nine collinear starts. The list's distances and energies, per Pu or V atom, are from rougher runs with fewer k-points, on the structure relaxed from parallel spins. With the full k-points, and relaxed only where that promised a gain, the best other state lies 0.5 meV per Pu or V atom higher. The list leaves out further states, from +43 up.", "The V ions lie on a symmetry axis and, by a rough count from the net moment, may have their d level partly filled, and no run started from a Jahn–Teller distortion that alternates from ion to ion. So r²SCAN could have missed a gap that needs such a distortion, or an order of the orbitals or charges.", "It is a half-metal, with its gap in the minority spin. r²SCAN puts the filled 5f levels of plutonium too high and the empty ones too low, which can close a gap, and then makes its magnetic order and spin polarisation unreliable.", "Spin–orbit coupling takes the ground state's density of states at the Fermi level from 0.51 to 0.67 per eV per atom. So large a change may come from a sharp peak, and is then unreliable."]}}